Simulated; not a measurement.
{"material": "amorphous B₀.₆Zn₀.₄O₁.₃ on 4H-SiC", "family": "amorphous insulators on GaN and silicon carbide", "design": {"channel": "4H-SiC", "host": "B", "guest": "Zn", "share": 0.4, "nitrogen": 0}, "what": "one periodic stack of amorphous B₀.₆Zn₀.₄O₁.₃ and 4H-SiC(0001), with two interfaces", "formula": "Zn21B32C120H24O81Si120", "method": "Quenched from the melt with the learned potential PET-MAD, and partly relaxed in r²SCAN with the channel's inner planes held. The barriers use this stack's line-up, HSE06 edges for the channel, and dielectric-dependent PBE0 edges for the vibrating glass. The channel is two mirrored halves, whose backs are capped with hydrogen and face each other across a gap.", "check_against_measurements": {"summary": "Barriers for holes were compared with 18 photoemission values from three groups, mostly of simple oxides on GaN. A change of insulator within one group's values was 0.63 eV off, against 1.03 eV for predicting no change, but among the metal oxides alone it was hardly better than predicting no change. Barriers for electrons failed the same check (1.6 eV off, no better than no change), and oxynitrides, the interface's own dipole and the other properties are unchecked.", "properties": {"barrier for holes": {"bar": "missed, with an error in a change of 0.63 eV, where 0.5 was allowed and predicting no change gives 1.03", "least_change_taken_as_resolved": "0.65 eV"}}, "failed": {"barrier for electrons": "an error in a change of 1.63 eV, against a bar of 0.50 and 1.60 for predicting no change"}}, "known_limit": "Against 12 measured cases on GaN and SiC, ten of this method's conduction edges were within about 0.8 eV, as often high as low. MgO's was about 3 eV too low, and that of an oxide of Al and Ti 1.5 eV too high. So a change in the barrier for electrons between insulators was no better than predicting none.", "caveats": ["By our own rule, a cell is partly crystallised if its cations' strongest Bragg peak is over half a perfect crystal's. Glassy ones have 0.15 to 0.4 of it, and some lie between.", "The hybrid's gaps of these glasses can miss those of real films by about 2 eV either way. Silica's is 9.9 eV against a measured 8.9 (Afanas'ev and Stesmans, 2000), and MgO's barriers on GaN are 2.3 eV for holes and 0.1 for electrons, against a measured 1.2 and 2.8 (Supardan and colleagues, 2019)."], "quench_ps": 13.8, "partly_crystallised": false, "strongest_bragg_peak_of_the_cations": 0.155, "barriers_ev": {"electrons": 0.487, "holes": 3.25}, "r2scan_gap_at_one_k_point_ev": 2.291, "largest_force_left_ev_angstrom": 0.339, "structure_from_learned_potential": {"lattice_angstrom": [[9.228, 5.328, 0.0], [-9.228, 5.328, 0.0], [0.0, 0.0, 46.757]], "sites_fractional": [["Si", 0.9969, 0.4987, 0.5866], ["Si", 0.1702, 0.8379, 0.5856], ["Si", 0.0014, 0.0029, 0.5853], ["Si", 0.1662, 0.338, 0.5865], ["Si", 0.3326, 0.6676, 0.5863], ["Si", 0.3328, 0.1722, 0.5857], ["Si", 0.5003, 0.5034, 0.5847], ["Si", 0.667, 0.8369, 0.586], ["Si", 0.4934, 0.0004, 0.5864], ["Si", 0.6662, 0.3347, 0.5858], ["Si", 0.834, 0.6715, 0.5858], ["Si", 0.8314, 0.1653, 0.5864], ["C", 0.1652, 0.6671, 0.5734], ["C", 0.3325, 0.0049, 0.5719], ["C", 0.1669, 0.1713, 0.5725], ["C", 0.3328, 0.5024, 0.5722], ["C", 0.4987, 0.8356, 0.5733], ["C", 0.5007, 0.336, 0.5723], ["C", 0.6674, 0.6705, 0.5723], ["C", 0.833, 0.0007, 0.5724], ["C", 0.664, 0.1659, 0.5733], ["C", 0.8327, 0.5025, 0.573], ["C", 0.0021, 0.8355, 0.5727], ["C", 0.9979, 0.3335, 0.5727], ["Si", 0.1663, 0.6664, 0.5326], ["Si", 0.3333, 0.001, 0.532], ["Si", 0.1667, 0.1677, 0.5323], ["Si", 0.3329, 0.5003, 0.5322], ["Si", 0.4997, 0.8337, 0.5326], ["Si", 0.5, 0.3335, 0.5321], ["Si", 0.6669, 0.6675, 0.5321], ["Si", 0.8331, 0.0002, 0.5323], ["Si", 0.666, 0.1662, 0.5326], ["Si", 0.8333, 0.5004, 0.5325], ["Si", 0.0005, 0.8336, 0.5323], ["Si", 0.9996, 0.3332, 0.5325], ["C", 0.1667, 0.5, 0.5189], ["C", 0.3333, 0.8333, 0.5189], ["C", 0.1667, 1.0, 0.5189], ["C", 0.3333, 0.3333, 0.5189], ["C", 0.5, 0.6667, 0.5189], ["C", 0.5, 0.1667, 0.5189], ["C", 0.6667, 0.5, 0.5189], ["C", 0.8333, 0.8333, 0.5189], ["C", 0.6667, 1.0, 0.5189], ["C", 0.8333, 0.3333, 0.5189], ["C", 0.0, 0.6667, 0.5189], ["C", 0.0, 0.1667, 0.5189], ["Si", 0.1667, 0.5, 0.4784], ["Si", 0.3333, 0.8333, 0.4784], ["Si", 0.1667, 1.0, 0.4784], ["Si", 0.3333, 0.3333, 0.4784], ["Si", 0.5, 0.6667, 0.4784], ["Si", 0.5, 0.1667, 0.4784], ["Si", 0.6667, 0.5, 0.4784], ["Si", 0.8333, 0.8333, 0.4784], ["Si", 0.6667, 1.0, 0.4784], ["Si", 0.8333, 0.3333, 0.4784], ["Si", 0.0, 0.6667, 0.4784], ["Si", 0.0, 0.1667, 0.4784], ["C", 0.1667, 0.6667, 0.4649], ["C", 0.3333, 0.0, 0.4649], ["C", 0.1667, 0.1667, 0.4649], ["C", 0.3333, 0.5, 0.4649], ["C", 0.5, 0.8333, 0.4649], ["C", 0.5, 0.3333, 0.4649], ["C", 0.6667, 0.6667, 0.4649], ["C", 0.8333, 0.0, 0.4649], ["C", 0.6667, 0.1667, 0.4649], ["C", 0.8333, 0.5, 0.4649], ["C", 0.0, 0.8333, 0.4649], ["C", 0.0, 0.3333, 0.4649], ["Si", 0.1667, 0.6667, 0.4245], ["Si", 0.3333, 0.0, 0.4245], ["Si", 0.1667, 0.1667, 0.4245], ["Si", 0.3333, 0.5, 0.4245], ["Si", 0.5, 0.8333, 0.4245], ["Si", 0.5, 0.3333, 0.4245], ["Si", 0.6667, 0.6667, 0.4245], ["Si", 0.8333, 0.0, 0.4245], ["Si", 0.6667, 0.1667, 0.4245], ["Si", 0.8333, 0.5, 0.4245], ["Si", 0.0, 0.8333, 0.4245], ["Si", 0.0, 0.3333, 0.4245], ["C", 1.0, 0.5, 0.4112], ["C", 0.1667, 0.8333, 0.4112], ["C", 0.0, 0.0, 0.4112], ["C", 0.1667, 0.3333, 0.4112], ["C", 0.3333, 0.6667, 0.4112], ["C", 0.3333, 0.1667, 0.4112], ["C", 0.5, 0.5, 0.4112], ["C", 0.6667, 0.8333, 0.4112], ["C", 0.5, 1.0, 0.4112], ["C", 0.6667, 0.3333, 0.4112], ["C", 0.8333, 0.6667, 0.4112], ["C", 0.8333, 0.1667, 0.4112], ["Si", 1.0, 0.5, 0.3707], ["Si", 0.1667, 0.8333, 0.3707], ["Si", 0.0, 0.0, 0.3707], ["Si", 0.1667, 0.3333, 0.3707], ["Si", 0.3333, 0.6667, 0.3707], ["Si", 0.3333, 0.1667, 0.3707], ["Si", 0.5, 0.5, 0.3707], ["Si", 0.6667, 0.8333, 0.3707], ["Si", 0.5, 1.0, 0.3707], ["Si", 0.6667, 0.3333, 0.3707], ["Si", 0.8333, 0.6667, 0.3707], ["Si", 0.8333, 0.1667, 0.3707], ["C", 0.1667, 0.6667, 0.3572], ["C", 0.3333, 0.0, 0.3572], ["C", 0.1667, 0.1667, 0.3572], ["C", 0.3333, 0.5, 0.3572], ["C", 0.5, 0.8333, 0.3572], ["C", 0.5, 0.3333, 0.3572], ["C", 0.6667, 0.6667, 0.3572], ["C", 0.8333, 0.0, 0.3572], ["C", 0.6667, 0.1667, 0.3572], ["C", 0.8333, 0.5, 0.3572], ["C", 0.0, 0.8333, 0.3572], ["C", 0.0, 0.3333, 0.3572], ["H", 0.1667, 0.6667, 0.3343], ["H", 0.3333, 0.0, 0.3343], ["H", 0.1667, 0.1667, 0.3343], ["H", 0.3333, 0.5, 0.3343], ["H", 0.5, 0.8333, 0.3343], ["H", 0.5, 0.3333, 0.3343], ["H", 0.6667, 0.6667, 0.3343], ["H", 0.8333, 0.0, 0.3343], ["H", 0.6667, 0.1667, 0.3343], ["H", 0.8333, 0.5, 0.3343], ["H", 0.0, 0.8333, 0.3343], ["H", 0.0, 0.3333, 0.3343], ["Si", 0.0052, 0.5002, 0.0009], ["Si", 0.165, 0.8356, 0.9981], ["Si", 0.9962, 0.0019, 0.0021], ["Si", 0.1673, 0.3378, 0.0019], ["Si", 0.3277, 0.6628, 0.9996], ["Si", 0.3298, 0.1671, 0.9988], ["Si", 0.5004, 0.5053, 0.9985], ["Si", 0.6712, 0.8403, 0.0012], ["Si", 0.4979, 0.0029, 0.9971], ["Si", 0.6705, 0.3336, 0.9984], ["Si", 0.8333, 0.6678, 0.0001], ["Si", 0.8331, 0.163, 0.9998], ["C", 0.1664, 0.6695, 0.0136], ["C", 0.3321, 0.0021, 0.0125], ["C", 0.1663, 0.1685, 0.0134], ["C", 0.336, 0.5024, 0.0144], ["C", 0.4977, 0.8336, 0.0113], ["C", 0.5014, 0.3357, 0.0111], ["C", 0.6666, 0.6688, 0.0129], ["C", 0.8326, 0.0016, 0.0158], ["C", 0.6669, 0.1667, 0.0124], ["C", 0.8356, 0.5009, 0.0124], ["C", 0.9984, 0.8345, 0.0133], ["C", 0.9975, 0.3314, 0.0144], ["Si", 0.1669, 0.6676, 0.0537], ["Si", 0.3333, 0.0005, 0.053], ["Si", 0.167, 0.167, 0.0539], ["Si", 0.3344, 0.5008, 0.0541], ["Si", 0.4991, 0.8335, 0.053], ["Si", 0.5001, 0.3335, 0.0528], ["Si", 0.6664, 0.6669, 0.0537], ["Si", 0.8331, 0.0004, 0.0549], ["Si", 0.6664, 0.1665, 0.0531], ["Si", 0.8337, 0.4998, 0.0535], ["Si", 0.9998, 0.8332, 0.0537], ["Si", 0.999, 0.3326, 0.0542], ["C", 0.1667, 0.5, 0.0672], ["C", 0.3333, 0.8333, 0.0672], ["C", 0.1667, 1.0, 0.0672], ["C", 0.3333, 0.3333, 0.0672], ["C", 0.5, 0.6667, 0.0672], ["C", 0.5, 0.1667, 0.0672], ["C", 0.6667, 0.5, 0.0672], ["C", 0.8333, 0.8333, 0.0672], ["C", 0.6667, 1.0, 0.0672], ["C", 0.8333, 0.3333, 0.0672], ["C", 0.0, 0.6667, 0.0672], ["C", 0.0, 0.1667, 0.0672], ["Si", 0.1667, 0.5, 0.1077], ["Si", 0.3333, 0.8333, 0.1077], ["Si", 0.1667, 1.0, 0.1077], ["Si", 0.3333, 0.3333, 0.1077], ["Si", 0.5, 0.6667, 0.1077], ["Si", 0.5, 0.1667, 0.1077], ["Si", 0.6667, 0.5, 0.1077], ["Si", 0.8333, 0.8333, 0.1077], ["Si", 0.6667, 1.0, 0.1077], ["Si", 0.8333, 0.3333, 0.1077], ["Si", 0.0, 0.6667, 0.1077], ["Si", 0.0, 0.1667, 0.1077], ["C", 0.1667, 0.6667, 0.1212], ["C", 0.3333, 0.0, 0.1212], ["C", 0.1667, 0.1667, 0.1212], ["C", 0.3333, 0.5, 0.1212], ["C", 0.5, 0.8333, 0.1212], ["C", 0.5, 0.3333, 0.1212], ["C", 0.6667, 0.6667, 0.1212], ["C", 0.8333, 0.0, 0.1212], ["C", 0.6667, 0.1667, 0.1212], ["C", 0.8333, 0.5, 0.1212], ["C", 0.0, 0.8333, 0.1212], ["C", 0.0, 0.3333, 0.1212], ["Si", 0.1667, 0.6667, 0.1616], ["Si", 0.3333, 0.0, 0.1616], ["Si", 0.1667, 0.1667, 0.1616], ["Si", 0.3333, 0.5, 0.1616], ["Si", 0.5, 0.8333, 0.1616], ["Si", 0.5, 0.3333, 0.1616], ["Si", 0.6667, 0.6667, 0.1616], ["Si", 0.8333, 0.0, 0.1616], ["Si", 0.6667, 0.1667, 0.1616], ["Si", 0.8333, 0.5, 0.1616], ["Si", 0.0, 0.8333, 0.1616], ["Si", 0.0, 0.3333, 0.1616], ["C", 1.0, 0.5, 0.1749], ["C", 0.1667, 0.8333, 0.1749], ["C", 0.0, 0.0, 0.1749], ["C", 0.1667, 0.3333, 0.1749], ["C", 0.3333, 0.6667, 0.1749], ["C", 0.3333, 0.1667, 0.1749], ["C", 0.5, 0.5, 0.1749], ["C", 0.6667, 0.8333, 0.1749], ["C", 0.5, 1.0, 0.1749], ["C", 0.6667, 0.3333, 0.1749], ["C", 0.8333, 0.6667, 0.1749], ["C", 0.8333, 0.1667, 0.1749], ["Si", 1.0, 0.5, 0.2154], ["Si", 0.1667, 0.8333, 0.2154], ["Si", 0.0, 0.0, 0.2154], ["Si", 0.1667, 0.3333, 0.2154], ["Si", 0.3333, 0.6667, 0.2154], ["Si", 0.3333, 0.1667, 0.2154], ["Si", 0.5, 0.5, 0.2154], ["Si", 0.6667, 0.8333, 0.2154], ["Si", 0.5, 1.0, 0.2154], ["Si", 0.6667, 0.3333, 0.2154], ["Si", 0.8333, 0.6667, 0.2154], ["Si", 0.8333, 0.1667, 0.2154], ["C", 0.1667, 0.6667, 0.2289], ["C", 0.3333, 0.0, 0.2289], ["C", 0.1667, 0.1667, 0.2289], ["C", 0.3333, 0.5, 0.2289], ["C", 0.5, 0.8333, 0.2289], ["C", 0.5, 0.3333, 0.2289], ["C", 0.6667, 0.6667, 0.2289], ["C", 0.8333, 0.0, 0.2289], ["C", 0.6667, 0.1667, 0.2289], ["C", 0.8333, 0.5, 0.2289], ["C", 0.0, 0.8333, 0.2289], ["C", 0.0, 0.3333, 0.2289], ["H", 0.1667, 0.6667, 0.2518], ["H", 0.3333, 0.0, 0.2518], ["H", 0.1667, 0.1667, 0.2518], ["H", 0.3333, 0.5, 0.2518], ["H", 0.5, 0.8333, 0.2518], ["H", 0.5, 0.3333, 0.2518], ["H", 0.6667, 0.6667, 0.2518], ["H", 0.8333, 0.0, 0.2518], ["H", 0.6667, 0.1667, 0.2518], ["H", 0.8333, 0.5, 0.2518], ["H", 0.0, 0.8333, 0.2518], ["H", 0.0, 0.3333, 0.2518], ["O", 0.9049, 0.6122, 0.8361], ["O", 0.1789, 0.5715, 0.6804], ["O", 0.9874, 0.7828, 0.7402], ["O", 0.9723, 0.0092, 0.713], ["O", 0.4394, 0.7264, 0.7824], ["O", 0.871, 0.5957, 0.6633], ["Zn", 0.5069, 0.3464, 0.6375], ["O", 0.0276, 0.4893, 0.9659], ["O", 0.6768, 0.3605, 0.8836], ["O", 0.8385, 0.6901, 0.6204], ["B", 0.5985, 0.5741, 0.6882], ["O", 0.3262, 0.0755, 0.7794], ["O", 0.9986, 0.5848, 0.7637], ["O", 0.0312, 0.623, 0.713], ["B", 0.8894, 0.8878, 0.919], ["Zn", 0.5033, 0.1669, 0.9431], ["B", 0.2894, 0.1926, 0.7002], ["O", 0.7034, 0.229, 0.8293], ["B", 0.2022, 0.315, 0.8263], ["O", 0.3337, 0.6629, 0.6215], ["O", 0.2938, 0.2997, 0.7157], ["O", 0.6819, 0.3339, 0.9632], ["B", 0.5976, 0.5933, 0.74], ["O", 0.196, 0.8558, 0.6206], ["O", 0.7461, 0.1102, 0.791], ["B", 0.1276, 0.3483, 0.9124], ["O", 0.276, 0.7966, 0.9069], ["B", 0.0235, 0.278, 0.8649], ["O", 0.5884, 0.4257, 0.8232], ["O", 0.296, 0.629, 0.9652], ["Zn", 0.1117, 0.7822, 0.9259], ["O", 0.836, 0.1349, 0.965], ["B", 0.1101, 0.2594, 0.7742], ["O", 0.5046, 0.507, 0.6196], ["O", 0.4752, 0.9803, 0.6948], ["O", 0.778, 0.7397, 0.9216], ["O", 0.7057, 0.1163, 0.7197], ["Zn", 0.993, 0.9242, 0.77], ["O", 0.583, 0.2041, 0.7843], ["O", 0.9054, 0.2314, 0.8482], ["O", 0.8569, 0.8079, 0.6654], ["B", 0.8392, 0.0085, 0.955], ["Zn", 0.644, 0.7526, 0.7915], ["O", 0.9694, 0.8302, 0.8057], ["O", 0.1607, 0.4767, 0.9255], ["B", 0.5397, 0.3271, 0.888], ["O", 0.32, 0.1736, 0.9633], ["O", 0.6189, 0.4694, 0.6742], ["B", 0.0083, 0.666, 0.7396], ["Zn", 0.9125, 0.8015, 0.7042], ["B", 0.724, 0.2299, 0.7983], ["O", 0.0276, 0.9169, 0.9149], ["O", 0.1492, 0.1379, 0.7709], ["O", 0.8227, 0.1554, 0.6213], ["O", 0.96, 0.129, 0.6701], ["B", 0.1536, 0.6134, 0.7056], ["Zn", 0.8356, 0.9861, 0.6421], ["O", 0.1567, 0.3162, 0.8535], ["O", 0.8411, 0.3727, 0.7902], ["O", 0.4492, 0.532, 0.7358], ["O", 0.1545, 0.8409, 0.9644], ["Zn", 0.1598, 0.5119, 0.6423], ["B", 0.8586, 0.7047, 0.6488], ["B", 0.293, 0.1772, 0.772], ["B", 0.5903, 0.9911, 0.7097], ["B", 0.7594, 0.156, 0.8453], ["B", 0.4559, 0.8555, 0.7923], ["O", 0.1694, 0.3465, 0.6217], ["O", 0.1728, 0.3644, 0.9677], ["B", 0.3949, 0.0382, 0.6854], ["O", 0.965, 0.2041, 0.7632], ["O", 0.3138, 0.9819, 0.6616], ["O", 0.5041, 0.5226, 0.9629], ["O", 0.4706, 0.7308, 0.9121], ["O", 0.8512, 0.9906, 0.9249], ["B", 0.4562, 0.077, 0.78], ["O", 0.4592, 0.9904, 0.6215], ["O", 0.8155, 0.9511, 0.7699], ["O", 0.1728, 0.1248, 0.681], ["O", 0.5072, 0.6141, 0.6778], ["O", 0.6767, 0.0176, 0.854], ["B", 0.1739, 0.4916, 0.9555], ["B", 0.9359, 0.7207, 0.8213], ["B", 0.0284, 0.0907, 0.6889], ["O", 0.1164, 0.2975, 0.8035], ["O", 0.4962, 0.0116, 0.9628], ["O", 0.1987, 0.2738, 0.9175], ["B", 0.8644, 0.4586, 0.7676], ["O", 0.474, 0.2772, 0.9146], ["Zn", 0.8069, 0.0061, 0.7288], ["O", 0.2168, 0.3839, 0.7563], ["Zn", 0.5831, 0.7077, 0.9404], ["O", 0.0048, 0.0094, 0.6198], ["O", 0.8219, 0.6579, 0.9652], ["B", 0.756, 0.4737, 0.6727], ["O", 0.2619, 0.662, 0.7264], ["O", 0.9892, 0.4853, 0.6215], ["O", 0.0144, 0.299, 0.8933], ["O", 0.6765, 0.6281, 0.714], ["O", 0.6666, 0.8387, 0.6213], ["O", 0.6036, 0.8712, 0.7132], ["Zn", 0.5038, 0.6702, 0.6384], ["Zn", 0.8582, 0.4324, 0.9418], ["Zn", 0.5927, 0.4053, 0.7822], ["O", 0.3975, 0.3117, 0.7616], ["B", 0.8458, 0.0941, 0.7769], ["O", 0.7594, 0.3514, 0.6784], ["B", 0.3374, 0.3795, 0.7422], ["O", 0.3925, 0.1498, 0.7005], ["O", 0.4513, 0.3395, 0.867], ["B", 0.3701, 0.7608, 0.9116], ["Zn", 0.7463, 0.4248, 0.8465], ["O", 0.7042, 0.8691, 0.9663], ["O", 0.4898, 0.901, 0.8198], ["Zn", 0.1376, 0.0916, 0.9381], ["O", 0.6657, 0.334, 0.6209], ["B", 0.3256, 0.9421, 0.6343], ["B", 0.608, 0.906, 0.8342], ["Zn", 0.4284, 0.6855, 0.707], ["Zn", 0.7333, 0.3029, 0.7189], ["O", 0.4431, 0.9463, 0.773], ["B", 0.4613, 0.3687, 0.8384], ["O", 0.9752, 0.0108, 0.9673], ["O", 0.9079, 0.6085, 0.9221], ["Zn", 0.2747, 0.5847, 0.7629], ["O", 0.7552, 0.4307, 0.7478], ["O", 0.3337, 0.1855, 0.6211], ["O", 0.34, 0.3375, 0.8219], ["O", 0.6582, 0.6164, 0.7659], ["B", 0.8365, 0.6644, 0.9363], ["Zn", 0.3793, 0.3615, 0.9383], ["Zn", 0.1565, 0.1758, 0.6396], ["Zn", 0.823, 0.314, 0.6404], ["O", 0.6607, 0.8191, 0.8281]]}, "structure_after_r2scan": {"lattice_angstrom": [[9.228, 5.328, 0.0], [-9.228, 5.328, 0.0], [0.0, 0.0, 46.757]], "sites_fractional": [["Si", 0.9983, 0.4966, 0.5866], ["Si", 0.1701, 0.8348, 0.5855], ["Si", 0.9994, 0.9987, 0.5857], ["Si", 0.1658, 0.334, 0.587], ["Si", 0.333, 0.6646, 0.5869], ["Si", 0.3322, 0.1677, 0.5856], ["Si", 0.5002, 0.4991, 0.5849], ["Si", 0.6657, 0.8327, 0.586], ["Si", 0.4942, 0.9978, 0.586], ["Si", 0.6667, 0.3318, 0.5855], ["Si", 0.8337, 0.6669, 0.5858], ["Si", 0.831, 0.1624, 0.5856], ["C", 0.1661, 0.6649, 0.5737], ["C", 0.3324, 0.0018, 0.5718], ["C", 0.1658, 0.1673, 0.5729], ["C", 0.3326, 0.4992, 0.5728], ["C", 0.4983, 0.8325, 0.5733], ["C", 0.5002, 0.3324, 0.5724], ["C", 0.6671, 0.6669, 0.5726], ["C", 0.8321, 0.9973, 0.5724], ["C", 0.664, 0.1636, 0.5729], ["C", 0.8335, 0.4997, 0.573], ["C", 0.0014, 0.8324, 0.5731], ["C", 0.9986, 0.3312, 0.5728], ["Si", 0.1665, 0.666, 0.5327], ["Si", 0.3332, 0.0006, 0.5319], ["Si", 0.1665, 0.167, 0.5324], ["Si", 0.3328, 0.4998, 0.5324], ["Si", 0.4996, 0.833, 0.5325], ["Si", 0.4999, 0.3329, 0.5321], ["Si", 0.6668, 0.6669, 0.5322], ["Si", 0.833, 0.9994, 0.5322], ["Si", 0.6658, 0.1658, 0.5323], ["Si", 0.8335, 0.4999, 0.5324], ["Si", 0.0004, 0.8331, 0.5324], ["Si", 1.0, 0.3329, 0.5324], ["C", 0.1667, 0.5, 0.5189], ["C", 0.3333, 0.8333, 0.5189], ["C", 0.1667, 1.0, 0.5189], ["C", 0.3333, 0.3333, 0.5189], ["C", 0.5, 0.6667, 0.5189], ["C", 0.5, 0.1667, 0.5189], ["C", 0.6667, 0.5, 0.5189], ["C", 0.8333, 0.8333, 0.5189], ["C", 0.6667, 1.0, 0.5189], ["C", 0.8333, 0.3333, 0.5189], ["C", 0.0, 0.6667, 0.5189], ["C", 0.0, 0.1667, 0.5189], ["Si", 0.1667, 0.5, 0.4784], ["Si", 0.3333, 0.8333, 0.4784], ["Si", 0.1667, 1.0, 0.4784], ["Si", 0.3333, 0.3333, 0.4784], ["Si", 0.5, 0.6667, 0.4784], ["Si", 0.5, 0.1667, 0.4784], ["Si", 0.6667, 0.5, 0.4784], ["Si", 0.8333, 0.8333, 0.4784], ["Si", 0.6667, 1.0, 0.4784], ["Si", 0.8333, 0.3333, 0.4784], ["Si", 0.0, 0.6667, 0.4784], ["Si", 0.0, 0.1667, 0.4784], ["C", 0.1667, 0.6667, 0.4649], ["C", 0.3333, 0.0, 0.4649], ["C", 0.1667, 0.1667, 0.4649], ["C", 0.3333, 0.5, 0.4649], ["C", 0.5, 0.8333, 0.4649], ["C", 0.5, 0.3333, 0.4649], ["C", 0.6667, 0.6667, 0.4649], ["C", 0.8333, 0.0, 0.4649], ["C", 0.6667, 0.1667, 0.4649], ["C", 0.8333, 0.5, 0.4649], ["C", 0.0, 0.8333, 0.4649], ["C", 0.0, 0.3333, 0.4649], ["Si", 0.1667, 0.6667, 0.4245], ["Si", 0.3333, 0.0, 0.4245], ["Si", 0.1667, 0.1667, 0.4245], ["Si", 0.3333, 0.5, 0.4245], ["Si", 0.5, 0.8333, 0.4245], ["Si", 0.5, 0.3333, 0.4245], ["Si", 0.6667, 0.6667, 0.4245], ["Si", 0.8333, 0.0, 0.4245], ["Si", 0.6667, 0.1667, 0.4245], ["Si", 0.8333, 0.5, 0.4245], ["Si", 0.0, 0.8333, 0.4245], ["Si", 0.0, 0.3333, 0.4245], ["C", 1.0, 0.5, 0.4112], ["C", 0.1667, 0.8333, 0.4112], ["C", 0.0, 0.0, 0.4112], ["C", 0.1667, 0.3333, 0.4112], ["C", 0.3333, 0.6667, 0.4112], ["C", 0.3333, 0.1667, 0.4112], ["C", 0.5, 0.5, 0.4112], ["C", 0.6667, 0.8333, 0.4112], ["C", 0.5, 1.0, 0.4112], ["C", 0.6667, 0.3333, 0.4112], ["C", 0.8333, 0.6667, 0.4112], ["C", 0.8333, 0.1667, 0.4112], ["Si", 1.0, 0.5, 0.3707], ["Si", 0.1667, 0.8333, 0.3707], ["Si", 0.0, 0.0, 0.3707], ["Si", 0.1667, 0.3333, 0.3707], ["Si", 0.3333, 0.6667, 0.3707], ["Si", 0.3333, 0.1667, 0.3707], ["Si", 0.5, 0.5, 0.3707], ["Si", 0.6667, 0.8333, 0.3707], ["Si", 0.5, 1.0, 0.3707], ["Si", 0.6667, 0.3333, 0.3707], ["Si", 0.8333, 0.6667, 0.3707], ["Si", 0.8333, 0.1667, 0.3707], ["C", 0.1667, 0.6667, 0.3572], ["C", 0.3333, 0.0, 0.3572], ["C", 0.1667, 0.1667, 0.3572], ["C", 0.3333, 0.5, 0.3572], ["C", 0.5, 0.8333, 0.3572], ["C", 0.5, 0.3333, 0.3572], ["C", 0.6667, 0.6667, 0.3572], ["C", 0.8333, 0.0, 0.3572], ["C", 0.6667, 0.1667, 0.3572], ["C", 0.8333, 0.5, 0.3572], ["C", 0.0, 0.8333, 0.3572], ["C", 0.0, 0.3333, 0.3572], ["H", 0.1667, 0.6667, 0.3343], ["H", 0.3333, 0.0, 0.3343], ["H", 0.1667, 0.1667, 0.3343], ["H", 0.3333, 0.5, 0.3343], ["H", 0.5, 0.8333, 0.3343], ["H", 0.5, 0.3333, 0.3343], ["H", 0.6667, 0.6667, 0.3343], ["H", 0.8333, 0.0, 0.3343], ["H", 0.6667, 0.1667, 0.3343], ["H", 0.8333, 0.5, 0.3343], ["H", 0.0, 0.8333, 0.3343], ["H", 0.0, 0.3333, 0.3343], ["Si", 0.0066, 0.5001, 0.001], ["Si", 0.1657, 0.8353, 0.9984], ["Si", 0.9966, 0.0011, 0.0023], ["Si", 0.1678, 0.3371, 0.0022], ["Si", 0.3294, 0.6631, 0.0001], ["Si", 0.3315, 0.1666, 0.9991], ["Si", 0.5012, 0.5046, 0.9989], ["Si", 0.672, 0.8395, 0.0015], ["Si", 0.4987, 0.001, 0.9976], ["Si", 0.6711, 0.3331, 0.9989], ["Si", 0.834, 0.6674, 0.0002], ["Si", 0.8335, 0.1625, 0.0001], ["C", 0.1676, 0.6696, 0.0137], ["C", 0.333, 0.0013, 0.0126], ["C", 0.1671, 0.1679, 0.0133], ["C", 0.3367, 0.5018, 0.0145], ["C", 0.499, 0.8329, 0.0116], ["C", 0.5021, 0.3353, 0.0113], ["C", 0.6676, 0.6683, 0.013], ["C", 0.8334, 0.0012, 0.0159], ["C", 0.6674, 0.166, 0.0126], ["C", 0.8366, 0.5008, 0.0124], ["C", 0.999, 0.8339, 0.0133], ["C", 0.998, 0.3309, 0.0144], ["Si", 0.1669, 0.6676, 0.0537], ["Si", 0.3333, 0.0002, 0.0531], ["Si", 0.167, 0.1668, 0.0539], ["Si", 0.3345, 0.5006, 0.0542], ["Si", 0.4992, 0.8332, 0.0531], ["Si", 0.5002, 0.3334, 0.0529], ["Si", 0.6664, 0.6667, 0.0537], ["Si", 0.8331, 0.0003, 0.055], ["Si", 0.6666, 0.1663, 0.0532], ["Si", 0.8341, 0.4998, 0.0535], ["Si", 0.9998, 0.8331, 0.0537], ["Si", 0.9989, 0.3324, 0.0542], ["C", 0.1667, 0.5, 0.0672], ["C", 0.3333, 0.8333, 0.0672], ["C", 0.1667, 1.0, 0.0672], ["C", 0.3333, 0.3333, 0.0672], ["C", 0.5, 0.6667, 0.0672], ["C", 0.5, 0.1667, 0.0672], ["C", 0.6667, 0.5, 0.0672], ["C", 0.8333, 0.8333, 0.0672], ["C", 0.6667, 1.0, 0.0672], ["C", 0.8333, 0.3333, 0.0672], ["C", 0.0, 0.6667, 0.0672], ["C", 0.0, 0.1667, 0.0672], ["Si", 0.1667, 0.5, 0.1077], ["Si", 0.3333, 0.8333, 0.1077], ["Si", 0.1667, 1.0, 0.1077], ["Si", 0.3333, 0.3333, 0.1077], ["Si", 0.5, 0.6667, 0.1077], ["Si", 0.5, 0.1667, 0.1077], ["Si", 0.6667, 0.5, 0.1077], ["Si", 0.8333, 0.8333, 0.1077], ["Si", 0.6667, 1.0, 0.1077], ["Si", 0.8333, 0.3333, 0.1077], ["Si", 0.0, 0.6667, 0.1077], ["Si", 0.0, 0.1667, 0.1077], ["C", 0.1667, 0.6667, 0.1212], ["C", 0.3333, 0.0, 0.1212], ["C", 0.1667, 0.1667, 0.1212], ["C", 0.3333, 0.5, 0.1212], ["C", 0.5, 0.8333, 0.1212], ["C", 0.5, 0.3333, 0.1212], ["C", 0.6667, 0.6667, 0.1212], ["C", 0.8333, 0.0, 0.1212], ["C", 0.6667, 0.1667, 0.1212], ["C", 0.8333, 0.5, 0.1212], ["C", 0.0, 0.8333, 0.1212], ["C", 0.0, 0.3333, 0.1212], ["Si", 0.1667, 0.6667, 0.1616], ["Si", 0.3333, 0.0, 0.1616], ["Si", 0.1667, 0.1667, 0.1616], ["Si", 0.3333, 0.5, 0.1616], ["Si", 0.5, 0.8333, 0.1616], ["Si", 0.5, 0.3333, 0.1616], ["Si", 0.6667, 0.6667, 0.1616], ["Si", 0.8333, 0.0, 0.1616], ["Si", 0.6667, 0.1667, 0.1616], ["Si", 0.8333, 0.5, 0.1616], ["Si", 0.0, 0.8333, 0.1616], ["Si", 0.0, 0.3333, 0.1616], ["C", 1.0, 0.5, 0.1749], ["C", 0.1667, 0.8333, 0.1749], ["C", 0.0, 0.0, 0.1749], ["C", 0.1667, 0.3333, 0.1749], ["C", 0.3333, 0.6667, 0.1749], ["C", 0.3333, 0.1667, 0.1749], ["C", 0.5, 0.5, 0.1749], ["C", 0.6667, 0.8333, 0.1749], ["C", 0.5, 1.0, 0.1749], ["C", 0.6667, 0.3333, 0.1749], ["C", 0.8333, 0.6667, 0.1749], ["C", 0.8333, 0.1667, 0.1749], ["Si", 1.0, 0.5, 0.2154], ["Si", 0.1667, 0.8333, 0.2154], ["Si", 0.0, 0.0, 0.2154], ["Si", 0.1667, 0.3333, 0.2154], ["Si", 0.3333, 0.6667, 0.2154], ["Si", 0.3333, 0.1667, 0.2154], ["Si", 0.5, 0.5, 0.2154], ["Si", 0.6667, 0.8333, 0.2154], ["Si", 0.5, 1.0, 0.2154], ["Si", 0.6667, 0.3333, 0.2154], ["Si", 0.8333, 0.6667, 0.2154], ["Si", 0.8333, 0.1667, 0.2154], ["C", 0.1667, 0.6667, 0.2289], ["C", 0.3333, 0.0, 0.2289], ["C", 0.1667, 0.1667, 0.2289], ["C", 0.3333, 0.5, 0.2289], ["C", 0.5, 0.8333, 0.2289], ["C", 0.5, 0.3333, 0.2289], ["C", 0.6667, 0.6667, 0.2289], ["C", 0.8333, 0.0, 0.2289], ["C", 0.6667, 0.1667, 0.2289], ["C", 0.8333, 0.5, 0.2289], ["C", 0.0, 0.8333, 0.2289], ["C", 0.0, 0.3333, 0.2289], ["H", 0.1667, 0.6667, 0.2518], ["H", 0.3333, 0.0, 0.2518], ["H", 0.1667, 0.1667, 0.2518], ["H", 0.3333, 0.5, 0.2518], ["H", 0.5, 0.8333, 0.2518], ["H", 0.5, 0.3333, 0.2518], ["H", 0.6667, 0.6667, 0.2518], ["H", 0.8333, 0.0, 0.2518], ["H", 0.6667, 0.1667, 0.2518], ["H", 0.8333, 0.5, 0.2518], ["H", 0.0, 0.8333, 0.2518], ["H", 0.0, 0.3333, 0.2518], ["O", 0.9093, 0.5551, 0.8332], ["O", 0.1885, 0.5496, 0.6835], ["O", 0.9659, 0.738, 0.7397], ["O", 0.9403, 0.9707, 0.7122], ["O", 0.427, 0.6562, 0.7925], ["O", 0.8573, 0.5643, 0.6627], ["Zn", 0.5057, 0.3359, 0.6371], ["O", 0.0315, 0.4913, 0.9657], ["O", 0.6724, 0.3216, 0.8806], ["O", 0.8368, 0.6753, 0.6206], ["B", 0.5867, 0.5414, 0.6892], ["O", 0.2916, 1.0, 0.7764], ["O", 0.9495, 0.5273, 0.7628], ["O", 0.0164, 0.5802, 0.7134], ["B", 0.8892, 0.8858, 0.9194], ["Zn", 0.5093, 0.1615, 0.9437], ["B", 0.2448, 0.1489, 0.7016], ["O", 0.6938, 0.1635, 0.8282], ["B", 0.1913, 0.276, 0.8286], ["O", 0.3356, 0.6584, 0.6224], ["O", 0.2472, 0.2518, 0.7181], ["O", 0.6823, 0.3321, 0.9635], ["B", 0.5763, 0.5413, 0.7412], ["O", 0.198, 0.8524, 0.6206], ["O", 0.7186, 0.0622, 0.7839], ["B", 0.1394, 0.3467, 0.9139], ["O", 0.2707, 0.7861, 0.9069], ["B", 0.0282, 0.2732, 0.8674], ["O", 0.5822, 0.4106, 0.821], ["O", 0.3004, 0.6297, 0.9655], ["Zn", 0.11, 0.7767, 0.9267], ["O", 0.8355, 0.1339, 0.9651], ["B", 0.0954, 0.2094, 0.7774], ["O", 0.5051, 0.4982, 0.6199], ["O", 0.4084, 0.9171, 0.7034], ["O", 0.7772, 0.7374, 0.9217], ["O", 0.6612, 0.0501, 0.7175], ["Zn", 0.9631, 0.8706, 0.7717], ["O", 0.538, 0.1286, 0.7882], ["O", 0.9093, 0.2478, 0.8515], ["O", 0.8445, 0.7761, 0.6667], ["B", 0.8398, 0.0081, 0.9552], ["Zn", 0.5945, 0.6076, 0.8042], ["O", 0.983, 0.7809, 0.8048], ["O", 0.1731, 0.4778, 0.9257], ["B", 0.5435, 0.3061, 0.8869], ["O", 0.325, 0.1725, 0.9634], ["O", 0.608, 0.4346, 0.6761], ["B", 0.9786, 0.6165, 0.7394], ["Zn", 0.9022, 0.7722, 0.7045], ["B", 0.6894, 0.165, 0.797], ["O", 0.0276, 0.9142, 0.9159], ["O", 0.1277, 0.0831, 0.7714], ["O", 0.8218, 0.1511, 0.6205], ["O", 0.9204, 0.1054, 0.673], ["B", 0.1392, 0.5702, 0.7092], ["Zn", 0.8278, 0.9863, 0.6406], ["O", 0.1557, 0.2953, 0.8556], ["O", 0.7879, 0.3195, 0.7897], ["O", 0.4282, 0.4748, 0.7364], ["O", 0.1559, 0.8418, 0.9645], ["Zn", 0.1626, 0.5075, 0.6429], ["B", 0.8485, 0.6782, 0.6491], ["B", 0.2664, 0.1094, 0.7699], ["B", 0.5341, 0.9248, 0.7123], ["B", 0.7895, 0.1291, 0.8416], ["B", 0.4578, 0.7927, 0.801], ["O", 0.1675, 0.3376, 0.6226], ["O", 0.1734, 0.3637, 0.968], ["B", 0.3568, 0.9945, 0.6894], ["O", 0.9588, 0.1742, 0.7655], ["O", 0.3212, 0.9722, 0.6618], ["O", 0.5069, 0.5219, 0.9631], ["O", 0.4726, 0.7299, 0.9119], ["O", 0.8503, 0.9883, 0.925], ["B", 0.4148, 0.9967, 0.7841], ["O", 0.4622, 0.9877, 0.6212], ["O", 0.8076, 0.9157, 0.7666], ["O", 0.1379, 0.0966, 0.6801], ["O", 0.4968, 0.5793, 0.6773], ["O", 0.7724, 0.9945, 0.8442], ["B", 0.1805, 0.4923, 0.9558], ["B", 0.9437, 0.6673, 0.8191], ["B", 0.9916, 0.0592, 0.6888], ["O", 0.0919, 0.2273, 0.8075], ["O", 0.4974, 0.0052, 0.9632], ["O", 0.211, 0.2731, 0.9186], ["B", 0.8204, 0.3985, 0.7653], ["O", 0.4875, 0.2737, 0.9143], ["Zn", 0.7543, 0.9278, 0.7267], ["O", 0.2131, 0.3388, 0.763], ["Zn", 0.5827, 0.7076, 0.941], ["O", 0.9988, 0.0023, 0.6205], ["O", 0.8245, 0.6581, 0.9652], ["B", 0.7455, 0.4426, 0.6731], ["O", 0.2313, 0.5959, 0.732], ["O", 0.9945, 0.4836, 0.6218], ["O", 0.0216, 0.2922, 0.8956], ["O", 0.6579, 0.5934, 0.7157], ["O", 0.6632, 0.8315, 0.6215], ["O", 0.5457, 0.8041, 0.716], ["Zn", 0.5063, 0.6601, 0.6387], ["Zn", 0.86, 0.4299, 0.9428], ["Zn", 0.5648, 0.3328, 0.7812], ["O", 0.3745, 0.2441, 0.7601], ["B", 0.8323, 0.0541, 0.7735], ["O", 0.7542, 0.3222, 0.6778], ["B", 0.314, 0.3252, 0.7444], ["O", 0.3377, 0.0953, 0.7047], ["O", 0.4525, 0.3191, 0.8662], ["B", 0.3671, 0.7529, 0.9115], ["Zn", 0.7514, 0.3717, 0.8441], ["O", 0.7048, 0.868, 0.9666], ["O", 0.5389, 0.8583, 0.8243], ["Zn", 0.1405, 0.0877, 0.9395], ["O", 0.6666, 0.3289, 0.6207], ["B", 0.3288, 0.9372, 0.6338], ["B", 0.6667, 0.8633, 0.8328], ["Zn", 0.3842, 0.6136, 0.7057], ["Zn", 0.7072, 0.2407, 0.7153], ["O", 0.3976, 0.8611, 0.7857], ["B", 0.4572, 0.3468, 0.8381], ["O", 0.9754, 0.0109, 0.9675], ["O", 0.9044, 0.6031, 0.9221], ["Zn", 0.2778, 0.5434, 0.7672], ["O", 0.7142, 0.36, 0.7447], ["O", 0.3323, 0.1757, 0.6213], ["O", 0.3329, 0.3125, 0.8225], ["O", 0.6336, 0.5503, 0.7671], ["B", 0.8351, 0.6614, 0.9364], ["Zn", 0.3932, 0.358, 0.9387], ["Zn", 0.1573, 0.1647, 0.6391], ["Zn", 0.8261, 0.31, 0.6391], ["O", 0.6924, 0.7533, 0.8301]]}, "definitions": "The barrier for holes is the channel's valence edge less the insulator's, and that for electrons is the insulator's conduction edge less the channel's. By our own rule, the glass's valence edge passes over one filled level for every 20 anions, which in oxides usually puts it 0.2 to 0.7 eV under the highest, and with nitrogen can put it further. Its conduction edge passes over up to as many empty levels that are spread over fewer than ten atoms.", "run_times": ["r²SCAN and HSE06 on the channel's crystal (8 atoms): 8 s on 16 vCPUs (Intel Xeon).", "melt, quench and vibrations of the glass with PET-MAD, 6 runs (138 atoms): 1,757 to 4,021 s each on 4 vCPUs (AMD EPYC, Intel Xeon).", "r²SCAN relaxation of the glass in the DFT code, 6 runs (138 atoms): 434 to 750 s each on 16 vCPUs (Intel Xeon).", "levels of the glass in the DFT code, once with HSE06 and twice with dielectric-dependent PBE0, 6 runs (138 atoms): 511 to 1,264 s each on 16 vCPUs (Intel Xeon).", "melt and quench of the insulator on the channel with PET-MAD, 10 runs (302 atoms): 878 to 2,136 s each on 16 vCPUs (AMD EPYC, Intel Xeon).", "r²SCAN relaxation of the stack in the DFT code, 10 runs (398 atoms): 203 to 544 s each on 16 vCPUs (Intel Xeon)."]}